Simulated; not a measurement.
{"formula": "ScHf2InN", "space_group": "P4/mmm", "property": "Bader charges", "method": {"name": "r²SCAN, with Bader's analysis of the density", "program": "our DFT code", "known_error": "In our tests on over 100 crystals, our DFT code's and VASP's mean charges of an element differed by 0.01 e in the median, and by about 0.3 e at most, in perchlorates, where our DFT code's match a calculation with all the electrons."}, "notes": ["A Bader charge is not an oxidation state: in a salt it's usually smaller, and in an alloy it also counts how the atoms share the space.", "Our own script averages the atoms' charges, and gives any maximum of the density on a bond between two like atoms of a non-metal or metalloid to those atoms.", "Electrons between the atoms, as in an electride, count as an atom's unless the density has a maximum there.", "The values leave out spin–orbit coupling."], "values": {"mean_charges_e": {"Sc": 1.42, "Hf": 1.15, "In": -1.62, "N": -2.11}, "mean_basin_volumes_Å3": {"Sc": 11.4, "Hf": 17.0, "In": 29.9, "N": 12.8}}, "structure": {"cell": {"a": 4.425, "c": 4.49}, "sites": [["Sc", "1a", 0, 0, 0], ["Hf", "2e", 0, 0.5, 0.5], ["In", "1c", 0.5, 0.5, 0], ["N", "1b", 0, 0, 0.5]], "relaxed_in": "r²SCAN", "starting_structure": "a calculated one from the Alexandria database"}, "ground_state": {"method": "r²SCAN", "program": "our DFT code", "energy_above_hull_meV_per_atom": 106, "magnetic_order": "none"}, "run_times": {"this_property": ["Our DFT code, r²SCAN single point with Bader charges (5 atoms, 972 k-points): 11 s on 4 vCPUs (AMD EPYC)."]}}